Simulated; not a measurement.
{"formula": "Zn3BeTe4", "space_group": "I-42m", "property": "self-trapping of a carrier as a small polaron", "of": {"carrier": "hole"}, "method": {"name": "r²SCAN+rVV10 supercell at one k-point, searched from several distortions in PBEsol, with the carrier's self-interaction avoided by taking its energy from an orbital of the distorted, neutral cell and its forces from a run with a twentieth of it", "program": "VASP 6.6.1, with our DFT code for the permittivities", "known_error": "In 34 cases in oxides and halides, of which only three were free holes, it agreed with measurement on whether a carrier traps itself."}, "notes": ["The values leave out spin–orbit coupling.", "The remaining notes are on the crystal's structure and ground state.", "The gap in r²SCAN+rVV10 is typically 20 to 30% too narrow, by our tests.", "With spin–orbit coupling a gap in r²SCAN+rVV10 is usually too narrow, so it needn't be nearer the real one than the gap without."], "caution": "Some of these results are doubtful; see the notes after them.", "structure": {"cell": {"a": 5.972, "c": 11.918}, "sites": [["Zn", "2a", 0, 0, 0], ["Zn", "4d", 0, 0.5, 0.25], ["Be", "2b", 0, 0, 0.5], ["Te", "8i", 0.2368, 0.2368, 0.3802]], "relaxed_in": "r²SCAN+rVV10", "starting_structure": "a calculated one from the Alexandria database"}, "values": {"trapping_energy_eV": 0.0}, "ground_state": {"method": "r²SCAN+rVV10", "program": "our DFT code", "energy_above_hull_meV_per_atom": 6, "magnetic_order": "none"}, "notes_on_the_results": {"notes": ["The supercell has 48 atoms, and its images lie 11.2 Å apart. In that cell, at one mean-value k-point, away from Γ, VASP relaxed three starting distortions with PBEsol, in which none bound the hole, and then the likeliest of them with r²SCAN+rVV10. In r²SCAN+rVV10, at that k-point, the undistorted cell's highest filled orbital is 81% on Te and 17% on Zn, counting only what lies within spheres about the atoms.", "No self-trapped hole was found. From the likeliest starting structure it spread too far to count as localised in both functionals, even when the forces that it exerts on the atoms were artificially increased. So the trapping energy is given as 0. A large polaron, wider than the cell, isn't ruled out.", "A starting distortion around a single atom was calculated for Te, and for no other element. The valence-band top is mixed with Zn's 3d levels, which r²SCAN+rVV10 puts too high. That favours a free hole, so a hole that would trap itself may have been missed."]}, "run_times": {"this_property": ["Our DFT code, r²SCAN single point, 2 runs (8 atoms): 8 s (200 k-points) and 13 s (75 k-points) on 4 vCPUs.", "Our DFT code, r²SCAN single point with band energies, 2 runs (8 atoms, 75 k-points): 8 s (bands at 25 k-points) and 21 s (bands at 49 k-points) on 4 vCPUs.", "Our DFT code, r²SCAN DFPT Γ-point phonons, permittivity and Born charges with their ground state (8 atoms, 75 k-points, 7×7×7 k-mesh for the density and further k-points of its own for the field's response): 51 s on 16 vCPUs (AMD EPYC)."]}}